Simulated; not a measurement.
{"formula": "PbMnVCl6", "space_group": "P-31c", "property": "magnetic ground state among collinear orders", "method": {"name": "r²SCAN+U+rVV10 (U = 1.7 eV on Mn and 1 eV on V)", "program": "dft", "known_error": "On oxides and halides with a U in our tests, it told rightly whether a magnet has a net moment or is an antiferromagnet in 158 of 184, missed measured ordered moments by 0.3 μB on average, and gave an order to 10 of 11 that really have none. Its competing phases and elements may have used any of our builds. Put on one zero, their energies agreed within 0.13 meV per atom in nine of ten, but about one magnetic run in fifty ended in another state."}, "notes": ["The moments are spins alone, and a site's is that within a sphere whose radius is about 0.4 of its atom's shortest bond.", "The values with spin–orbit coupling rest on a further run, with no atom moved and the spins started along c. All the others leave it out.", "In our tests on five chlorides and bromides, the gap in r²SCAN with a U was up to 1.5 eV too narrow.", "With spin–orbit coupling a gap in r²SCAN+U+rVV10 is usually too narrow, so it needn't be nearer the real one than the gap without."], "caution": "Some of these results are doubtful; see the notes after them.", "values": {"magnetic_order": "antiferromagnetic", "kind_of_order_is_decided_in_this_method": true, "net_moment_μB_per_formula_unit": 0.0, "site_moments_μB": {"Mn": [4.49, -4.49], "V": [2.49, -2.49]}, "with_spin_orbit": {"sizes_of_spin_moments_μB": {"Mn": 4.49, "V": 2.48}}, "without_it_on_the_same_k_points": {"sizes_of_spin_moments_μB": {"Mn": 4.49, "V": 2.49}}, "list_of_orders": [{"order": "the ground state's order (spins opposed in none of the Mn–V pairs at 3.75 Å and all at 6.15 Å)", "energy_meV_per_magnetic_atom": -1.2}, {"order": "spins opposed in none of the Mn–V pairs at 3.75 Å and half at 6.15 Å", "energy_meV_per_magnetic_atom": -0.6}, {"order": "spins opposed in 1/3 of the Mn–V pairs at 3.75 Å and none at 6.15 Å", "energy_meV_per_magnetic_atom": -0.5}, {"order": "spins opposed in 1/3 of the Mn–V pairs at 3.75 Å and half at 6.15 Å", "energy_meV_per_magnetic_atom": -0.4}, {"order": "parallel spins", "energy_meV_per_magnetic_atom": 0}, {"order": "Mn opposed to V (spins opposed in all of the Mn–V pairs at 3.75 Å and all at 6.15 Å)", "energy_meV_per_magnetic_atom": 0.6}]}, "structure": {"cell": {"a": 6.498, "c": 12.306}, "sites": [["Pb", "2b", 0, 0, 0], ["Mn", "2c", "1/3", "2/3", 0.25], ["V", "2d", "2/3", "1/3", 0.25], ["Cl", "12i", 0.0047, 0.3672, 0.6345]], "relaxed_in": "r²SCAN+U+rVV10 (U = 1.7 eV on Mn and 1 eV on V)", "starting_structure": "a calculated one from the Alexandria database"}, "ground_state": {"method": "r²SCAN+U+rVV10", "program": "dft", "energy_above_hull_meV_per_atom": 26}, "notes_on_the_results": {"notes": ["By their coarse meshes of k-points, the list's energies can be several meV off.", "Spins are parallel out to 3.75 Å, and opposed in all of the Mn–V pairs at 6.15 Å and in none of the Mn–Mn pairs at 6.50 Å. The spins form alternating (001) layers, 6.2 Å apart.", "This is the lowest state found from 14 collinear starts. The list's distances and energies, per Mn or V atom, are from rougher runs with fewer k-points, on the structure relaxed from parallel spins. With the full k-points, and relaxed only where that promised a gain, this state lies 1.2 meV per Mn or V atom below parallel spins. Relaxing this order promised next to no gain, so its structure is the one to which the parallel start relaxed. The list leaves out further states, from −0.2 up."]}}